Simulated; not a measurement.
{"material": "amorphous SiO₂/largely crystalline HfO₂ with an oxide layer of 75% Tm and 25% Po", "family": "dipole layers between amorphous silica and largely crystalline hafnia", "design": {"dopant": "Po", "codopant": "Tm", "share": 75}, "added_cations_1e14_per_cm2": {"Po": 1.81, "Tm": 5.44}, "method": "Learned potentials made this structure. NEP89 quenched the two films, and PET-MAD relaxed them, and then, with every mass set to 25 u, melted the middle of the stack at 5000 K, held it at 3200 K for 4.5 ps, cooled it to 1400 K in 9 ps and then to 100 K, and relaxed it. r²SCAN in our DFT code at 500 eV (PAW, Γ point, dipole correction) then relaxed it for up to 12 steps, towards 0.12 eV/Å. Atoms tagged 0 stayed where the potentials put them, and those tagged 2 moved as one body. The undoped stacks' and crystalline oxides' values were calculated beforehand in our DFT code, with the same PAW files. A threshold shift is the vacuum step of a blank, which is the same stack with a layer of HfO₂, less this stack's. The learned potential is poor for open 4f shells, so it melted Lu in place of Tm, and only the DFT relaxation tells the two apart. There Tm is trivalent, with its 4f electrons held in the core, so their levels are left out of the gap.", "check_against_measurements": "This method missed its check: for six elements, differences between mean shifts were 0.32 V off, where 0.25 was allowed and predicting no change gives 0.44. That supports a large change's direction, and not its size. The other quantities are unchecked. No measured shift was compared for Po. No measured shift was compared for Tm.", "limits": "There is no silicon channel, gate metal or fixed charge, and the layer was put at the interface by hand. The potentials have no explicit long-range electrostatics. PET-MAD's energies favour large dipoles more than r²SCAN's do, so it probably exaggerates differences between layers. The slab's free faces can set its gap. The melt's height is fixed by an assumed volume for each oxide, which the added thickness mostly repeats.", "note": "This is one small glass. Its step scatters from glass to glass by 0.6 to 1.2 V, depending on the layer, so only the mean of many is a prediction. A state's shares are as our DFT code divides it among the atoms, and another division would give other shares.", "caution": "Some of these results are doubtful; see the notes after them.", "zero_of_the_shifts": "The blank only adds HfO₂ to HfO₂, which should shift nothing, yet its vacuum step lies 0.26 ± 0.05 V from that of the stack with no layer, for an unknown cause. So the zero of these shifts is unsure by about that much, and those from the blank were mostly more negative than the measured ones.", "threshold_shift_of_all_cells_V": {"mean": -0.529, "standard_error": 0.073, "cells": 125, "mean_from_the_stack_with_no_layer": -0.262}, "r2SCAN": {"vacuum_step_hafnia_less_silica_eV": -1.329, "slab_gap_eV": 3.914, "highest_filled_state_shares": {"O": 0.94, "Si": 0.04, "Hf": 0.0, "Po": 0.0, "Tm": 0.01}, "lowest_empty_state_shares": {"O": 0.49, "Si": 0.01, "Hf": 0.14, "Po": 0.34, "Tm": 0.02}, "threshold_shift_V": 0.875, "largest_force_left_eV_per_angstrom": 0.095, "dopants": {"Po": {"effective_coordination_number": 3.89, "oxygen_bond_angstrom": 2.116, "share_of_its_oxygens_on_Si": 0.29, "share_of_its_oxygens_on_Hf": 0.29}, "Tm": {"effective_coordination_number": 5.06, "oxygen_bond_angstrom": 2.19, "share_of_its_oxygens_on_Si": 0.61, "share_of_its_oxygens_on_Hf": 0.39}}, "Si_O_Si_bridges": 41, "oxygens_on_one_Si": 15, "O_O_bonds": 0}, "structure_from_the_learned_potentials": {"cell_angstrom": [10.5, 10.5, 30.0], "elements": "O O Si Si Si O O O Si O O Si O O Si O Si O Si Si O O O O O Si O Si O O O O Si O Si Si O O Si O O O O Si O O O O O O Si O O Si O O O O O O Si O Si O Si Si O O O Si Si O O O O O O O Hf O O Hf O Hf O Hf Hf O Hf O Hf Hf O O Hf O O O Hf O O O O O O Hf O O Hf O O Hf O O Hf O Hf O Hf O Hf Hf Hf O Hf O Hf O O O Hf O O O O O O O O O Hf O O Hf O O O Po Tm O O O O O Tm O O Tm O Tm Po O O Tm Tm", "tags": "111000111001100110111010000111100000001000100111101011110011111010111000221111211121221112211211222122211221112111112111122122111212121122111112111111111111111111111", "positions_angstrom": [[6.096, 0.096, 11.297], [9.957, 0.967, 10.669], [1.127, 6.367, 11.451], [5.177, 0.056, 7.192], [10.236, 8.836, 7.578], [8.065, 0.122, 8.891], [6.364, 3.793, 13.449], [4.252, 8.872, 10.653], [7.233, 9.814, 12.129], [1.141, 4.42, 7.972], [4.697, 5.555, 6.012], [5.232, 2.984, 14.354], [7.534, 0.223, 13.453], [2.021, 5.082, 5.607], [1.091, 3.98, 6.405], [2.624, 7.146, 11.676], [8.507, 0.068, 14.729], [6.965, 6.523, 7.155], [9.236, 10.248, 9.98], [4.623, 4.185, 9.604], [1.13, 6.312, 9.803], [5.476, 10.496, 8.755], [8.271, 6.49, 9.654], [4.266, 1.364, 6.793], [8.49, 2.088, 7.162], [3.159, 6.142, 6.137], [2.283, 10.496, 5.822], [4.887, 10.328, 10.256], [3.868, 3.863, 14.318], [1.709, 2.662, 10.477], [3.253, 4.995, 9.768], [9.384, 10.019, 6.782], [2.674, 8.983, 6.335], [4.204, 9.258, 6.913], [2.622, 1.268, 6.805], [8.585, 3.684, 6.819], [8.774, 4.814, 7.999], [2.877, 6.382, 7.724], [2.788, 1.828, 9.691], [6.706, 0.15, 6.586], [2.934, 7.616, 5.453], [1.292, 8.655, 7.167], [2.185, 9.656, 12.447], [8.154, 0.487, 7.313], [1.854, 2.555, 6.227], [8.52, 9.467, 11.233], [4.109, 2.709, 9.221], [9.976, 0.661, 14.254], [5.391, 4.383, 11.036], [9.471, 7.399, 7.385], [6.169, 4.965, 12.325], [7.084, 4.106, 6.228], [6.763, 8.351, 12.617], [0.151, 2.175, 14.546], [8.542, 3.688, 10.353], [4.245, 8.537, 13.298], [10.009, 3.853, 5.972], [5.543, 4.683, 8.375], [5.377, 6.184, 13.116], [10.095, 5.272, 11.413], [8.598, 5.244, 10.686], [7.607, 5.566, 11.961], [3.28, 8.565, 11.92], [2.164, 1.002, 8.365], [5.655, 7.745, 13.589], [2.068, 5.464, 8.788], [9.912, 3.253, 13.561], [3.613, 0.765, 10.63], [6.088, 7.927, 15.132], [8.352, 6.4, 8.018], [6.032, 5.204, 6.902], [10.206, 9.215, 9.159], [9.29, 3.239, 22.902], [1.785, 10.1, 22.283], [1.903, 1.603, 20.791], [1.617, 5.119, 12.545], [8.906, 8.987, 14.866], [6.746, 1.843, 21.85], [3.227, 8.5, 22.732], [9.296, 0.151, 18.83], [4.982, 5.668, 21.599], [8.217, 7.495, 16.141], [9.869, 8.583, 24.547], [5.818, 3.659, 21.593], [1.815, 1.505, 24.208], [2.996, 1.463, 22.545], [8.642, 8.67, 19.026], [2.372, 5.032, 20.755], [8.59, 4.867, 19.203], [4.044, 3.282, 22.698], [8.602, 1.32, 22.697], [0.509, 0.025, 20.568], [7.808, 6.719, 19.439], [6.726, 4.656, 23.442], [5.813, 10.345, 21.627], [1.815, 6.283, 18.516], [9.681, 6.933, 22.661], [7.128, 7.646, 24.473], [5.852, 6.52, 23.522], [2.018, 9.713, 15.271], [9.796, 10.074, 22.407], [1.42, 3.455, 22.408], [1.896, 8.551, 24.362], [7.536, 9.002, 20.81], [1.314, 4.728, 15.196], [0.542, 6.826, 24.122], [1.639, 6.715, 22.423], [4.398, 1.032, 20.75], [6.047, 7.39, 20.492], [9.258, 5.178, 17.274], [1.808, 4.93, 24.431], [5.35, 2.93, 17.767], [7.646, 4.311, 20.923], [0.994, 7.293, 14.93], [5.284, 7.543, 17.092], [7.047, 8.554, 17.58], [8.635, 5.143, 22.663], [4.922, 6.636, 18.907], [0.871, 3.305, 20.389], [3.892, 9.019, 17.515], [1.216, 6.932, 20.379], [2.939, 5.076, 22.723], [0.427, 3.288, 24.102], [6.693, 6.0, 16.76], [8.298, 8.443, 23.068], [9.811, 1.323, 24.39], [3.744, 10.415, 19.1], [10.177, 5.213, 20.464], [9.872, 1.671, 21.024], [7.295, 10.236, 23.066], [3.54, 5.081, 19.045], [9.832, 5.114, 24.443], [5.079, 3.721, 19.683], [5.312, 8.291, 22.285], [7.336, 6.773, 22.084], [10.4, 8.454, 20.157], [3.857, 6.666, 23.783], [4.223, 10.424, 22.97], [3.492, 6.924, 16.157], [5.242, 9.244, 19.909], [9.008, 1.734, 17.672], [4.486, 1.239, 17.854], [7.504, 3.12, 17.99], [0.603, 10.173, 23.996], [4.049, 4.307, 17.312], [1.774, 10.203, 19.017], [8.106, 0.822, 16.092], [2.864, 5.63, 14.216], [0.474, 8.985, 13.713], [9.631, 7.944, 17.431], [9.989, 3.166, 18.792], [2.019, 3.576, 18.767], [8.508, 6.021, 14.778], [10.279, 2.529, 16.16], [7.687, 4.441, 15.904], [5.986, 3.067, 15.804], [1.673, 1.929, 14.188], [3.086, 0.491, 13.925], [0.196, 7.371, 12.388], [10.205, 5.509, 13.688], [1.958, 8.245, 16.72], [2.81, 8.098, 20.785], [4.878, 1.494, 13.978], [10.288, 2.886, 11.262], [0.781, 4.375, 17.235]]}, "structure_after_r2SCAN": {"cell_angstrom": [10.5, 10.5, 30.0], "elements": "O O Si Si Si O O O Si O O Si O O Si O Si O Si Si O O O O O Si O Si O O O O Si O Si Si O O Si O O O O Si O O O O O O Si O O Si O O O O O O Si O Si O Si Si O O O Si Si O O O O O O O Hf O O Hf O Hf O Hf Hf O Hf O Hf Hf O O Hf O O O Hf O O O O O O Hf O O Hf O O Hf O O Hf O Hf O Hf O Hf Hf Hf O Hf O Hf O O O Hf O O O O O O O O O Hf O O Hf O O O Po Tm O O O O O Tm O O Tm O Tm Po O O Tm Tm", "tags": "111000111001100110111010000111100000001000100111101011110011111010111000221111211121221112211211222122211221112111112111122122111212121122111112111111111111111111111", "positions_angstrom": [[5.994, -0.05, 11.235], [9.929, 0.889, 10.722], [1.02, 6.248, 11.378], [5.177, 0.056, 7.192], [10.236, 8.836, 7.578], [8.065, 0.122, 8.891], [6.307, 3.666, 13.412], [4.073, 8.818, 10.521], [7.128, 9.664, 12.03], [1.141, 4.42, 7.972], [4.697, 5.555, 6.012], [5.13, 2.753, 14.175], [7.352, 0.078, 13.359], [2.021, 5.082, 5.607], [1.091, 3.98, 6.405], [2.522, 7.024, 11.673], [8.348, -0.147, 14.587], [6.965, 6.523, 7.155], [9.205, 10.202, 9.982], [4.596, 4.155, 9.568], [1.072, 6.3, 9.743], [5.476, 10.496, 8.755], [8.203, 6.457, 9.648], [4.266, 1.364, 6.793], [8.49, 2.088, 7.162], [3.159, 6.142, 6.137], [2.283, 10.496, 5.822], [4.782, 10.269, 10.201], [3.771, 3.626, 14.115], [1.664, 2.656, 10.44], [3.244, 4.996, 9.774], [9.384, 10.019, 6.782], [2.674, 8.983, 6.335], [4.204, 9.258, 6.913], [2.622, 1.268, 6.805], [8.585, 3.684, 6.819], [8.774, 4.814, 7.999], [2.877, 6.382, 7.724], [2.76, 1.824, 9.68], [6.706, 0.15, 6.586], [2.934, 7.616, 5.453], [1.292, 8.655, 7.167], [2.046, 9.55, 12.358], [8.154, 0.487, 7.313], [1.854, 2.555, 6.227], [8.46, 9.372, 11.188], [4.057, 2.701, 9.168], [9.806, 0.459, 14.108], [5.349, 4.259, 11.009], [9.471, 7.399, 7.385], [6.115, 4.851, 12.287], [7.084, 4.106, 6.228], [6.654, 8.191, 12.495], [-0.001, 1.943, 14.464], [8.424, 3.598, 10.317], [4.13, 8.459, 13.17], [10.009, 3.853, 5.972], [5.543, 4.683, 8.375], [5.258, 6.051, 13.046], [10.01, 5.172, 11.31], [8.501, 5.158, 10.626], [7.541, 5.474, 11.933], [3.14, 8.474, 11.806], [2.164, 1.002, 8.365], [5.514, 7.627, 13.454], [2.068, 5.464, 8.788], [9.79, 3.1, 13.55], [3.568, 0.756, 10.62], [5.895, 7.812, 15.009], [8.352, 6.4, 8.018], [6.032, 5.204, 6.902], [10.206, 9.215, 9.159], [9.038, 2.718, 22.72], [1.532, 9.578, 22.102], [1.695, 1.069, 20.558], [1.503, 4.969, 12.429], [8.737, 8.771, 14.669], [6.519, 1.333, 21.667], [2.975, 7.978, 22.55], [9.054, -0.306, 18.693], [4.722, 5.149, 21.406], [7.909, 7.303, 15.884], [9.617, 8.062, 24.365], [5.57, 3.13, 21.415], [1.563, 0.983, 24.026], [2.744, 0.942, 22.364], [8.389, 8.204, 18.855], [2.124, 4.519, 20.575], [8.367, 4.388, 19.06], [3.792, 2.76, 22.516], [8.35, 0.799, 22.516], [0.249, -0.49, 20.377], [7.564, 6.24, 19.257], [6.474, 4.134, 23.261], [5.566, 9.851, 21.46], [1.584, 5.801, 18.341], [9.429, 6.412, 22.479], [6.876, 7.125, 24.291], [5.6, 5.998, 23.34], [1.834, 9.446, 15.215], [9.543, 9.553, 22.225], [1.168, 2.934, 22.227], [1.644, 8.03, 24.18], [7.253, 8.522, 20.619], [1.212, 4.517, 15.101], [0.29, 6.304, 23.94], [1.386, 6.194, 22.241], [4.186, 0.613, 20.611], [5.797, 6.918, 20.318], [9.066, 4.687, 17.158], [1.556, 4.409, 24.249], [5.153, 2.5, 17.576], [7.393, 3.804, 20.749], [0.803, 7.074, 14.766], [5.051, 7.176, 16.963], [6.778, 8.196, 17.487], [8.383, 4.622, 22.481], [4.684, 6.198, 18.72], [0.681, 2.805, 20.211], [3.64, 8.648, 17.379], [0.959, 6.419, 20.202], [2.687, 4.555, 22.541], [0.175, 2.766, 23.921], [6.453, 5.714, 16.47], [8.046, 7.921, 22.886], [9.559, 0.801, 24.208], [3.478, 10.025, 18.96], [9.942, 4.726, 20.334], [9.663, 1.158, 20.864], [7.043, 9.715, 22.884], [3.346, 4.606, 18.902], [9.579, 4.592, 24.261], [4.856, 3.242, 19.496], [5.06, 7.77, 22.103], [7.079, 6.269, 21.898], [10.151, 7.944, 19.97], [3.605, 6.145, 23.602], [3.971, 9.902, 22.788], [3.288, 6.621, 15.968], [4.94, 8.796, 19.754], [8.808, 1.333, 17.582], [4.254, 0.824, 17.689], [7.284, 2.687, 17.894], [0.351, 9.651, 23.814], [3.853, 3.893, 17.146], [1.509, 9.692, 18.782], [7.915, 0.507, 15.978], [2.763, 5.377, 14.103], [0.321, 8.833, 13.596], [9.342, 7.576, 17.199], [9.8, 2.717, 18.672], [1.839, 3.088, 18.592], [8.367, 5.791, 14.668], [10.104, 2.181, 16.07], [7.542, 4.138, 15.701], [5.835, 2.737, 15.65], [1.531, 1.69, 14.14], [2.991, 0.26, 13.908], [0.072, 7.254, 12.275], [10.137, 5.406, 13.64], [1.733, 7.935, 16.584], [2.556, 7.581, 20.612], [4.785, 1.282, 13.727], [10.233, 2.84, 11.237], [0.619, 3.997, 17.097]]}, "notes_on_the_results": {"known_limit": "Where our DFT code holds a lanthanide's 4f shell in the core, it uses pslibrary's PAW files with an added f projector. That projector was set by agreement with VASP, so a repeat in VASP isn't wholly independent. "}, "run_times": ["melt and quench of 2 cells with the learned potential PET-MAD, 64 runs (165 atoms): 2,279 to 7,648 s each on 4 vCPUs (AMD EPYC, Intel Xeon).", "r²SCAN relaxation in our DFT code, 127 runs (165 atoms): 363 to 1,879 s each on 16 vCPUs (AMD EPYC, Intel Xeon).", "HSE06 single point in our DFT code, 4 runs (165 atoms): 775 to 1,304 s each on 16 vCPUs (AMD EPYC, Intel Xeon)."]}